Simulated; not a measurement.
{"formula": "AgC12N2H8Cl", "space_group": "C2", "property": "orbital make-up of the electronic states", "method": {"name": "r²SCAN+rVV10, with Löwdin's projections of the states", "program": "our DFT code", "known_error": "In our tests on 61 crystals, our DFT code and VASP agreed within 0.05 eV on a centre and 1 point on a share nine times in ten, but another choice of orbitals often changes a share by 10 to 60% of itself, and typically moves a centre by 0.1 eV, or by 0.3 for an early metal's d and 0.7 for a metal's p."}, "notes": ["Our DFT code projects the states on free atoms' orbitals, made orthogonal by Löwdin's method, and our own script averages over energy, so counts and shares are approximate.", "A shell's centre is the mean energy of the middle 80% of its filled states, over all its element's atoms, and its marks are the means around their 10% and 90% points. Its count includes its share of the bonds, so a formally empty shell has one too.", "What a shell has below the lowest energy that is counted, as in the 2s bands of N, O and F, is left out, so its count can be short.", "Energies are from the valence-band top, and states are counted down to −12 eV. A shell may have gaps between its marks, so its centre is a mean and needn't be a level. Weight in a distant band can pull a mark far out, and the centre too.", "The shares of the highest filled and the lowest empty state are means over any states that are degenerate with them. Those within 0.3 eV can differ, since a flatter band nearby can outweigh that state.", "The rest of the states lies in shells that aren't named, such as most elements' outer s, or in no orbital, as between the atoms. Most metals' empty p shells aren't projected on, so their neighbours' counts and shares take in part of that weight.", "The remaining notes are on the crystal's structure and ground state.", "r²SCAN+rVV10 puts Cu's and Ag's filled d levels too high, so such a compound's gap is typically 0.6 to 1.1 eV too narrow, and can close."], "structure": {"cell": {"a": 12.136, "b": 10.078, "c": 4.309, "beta": 108.64}, "sites": [["Ag", "2a", 0, 0.0021, 0], ["C", "4c", 0.0444, 0.4481, 0.9359], ["C", "4c", 0.0478, 0.6923, 0.9346], ["C", "4c", 0.093, 0.5696, 0.8697], ["C", "4c", 0.1775, 0.8098, 0.7527], ["C", "4c", 0.1861, 0.5736, 0.7424], ["C", "4c", 0.2284, 0.6941, 0.6807], ["N", "4c", 0.0918, 0.8095, 0.8802], ["H", "4c", 0.0784, 0.355, 0.8783], ["H", "4c", 0.2078, 0.9071, 0.7074], ["H", "4c", 0.1999, 0.1998, 0.4181], ["H", "4c", 0.2235, 0.4812, 0.6939], ["Cl", "2b", 0, 0.1342, 0.5]], "relaxed_in": "r²SCAN+rVV10", "starting_structure": "a measured one from the Crystallography Open Database"}, "values": {"filled_shells": {"Ag 4d": {"electrons_per_atom": 9.9, "centre_eV": -2.26, "lower_mark_eV": -3.8, "upper_mark_eV": -0.8}, "C 2p": {"electrons_per_atom": 2.6, "centre_eV": -5.84, "lower_mark_eV": -9.4, "upper_mark_eV": -2.3}, "N 2p": {"electrons_per_atom": 3.3, "centre_eV": -4.9, "lower_mark_eV": -8.7, "upper_mark_eV": -1.6}, "H 1s": {"electrons_per_atom": 0.6, "centre_eV": -6.77, "lower_mark_eV": -9.9, "upper_mark_eV": -4.3}, "Cl 3p": {"electrons_per_atom": 5.7, "centre_eV": -2.68, "lower_mark_eV": -4.1, "upper_mark_eV": -1.0}}, "shares_within_0.3_eV_of_the_valence_band_top_percent": {"Ag 4d": 50, "Cl 3p": 24, "N 2p": 14, "C 2p": 5, "H 1s": 1, "the rest": 6}, "shares_within_0.3_eV_of_the_conduction_band_bottom_percent": {"C 2p": 75, "N 2p": 19, "Ag 4d": 1, "the rest": 4}, "shares_of_the_highest_filled_state_percent": {"Ag 4d": 48, "Cl 3p": 28, "N 2p": 13, "C 2p": 5, "H 1s": 1, "the rest": 5}, "shares_of_the_lowest_empty_state_percent": {"C 2p": 88, "N 2p": 7, "Ag 4d": 1, "the rest": 5}}, "ground_state": {"method": "r²SCAN+rVV10", "program": "our DFT code", "energy_above_hull_meV_per_atom": 221, "magnetic_order": "none"}, "notes_on_the_results": {"notes": ["The remaining notes are on the crystal's structure and ground state.", "Its volume ends 6% smaller than in the measured structure from which it began. The calculation leaves out thermal and zero-point expansion."]}, "run_times": {"this_property": ["Our DFT code, r²SCAN+rVV10 single point with density of states (24 atoms, 96 k-points, 896-point k-mesh for the density of states): 55 s on 16 vCPUs (AMD EPYC)."]}}